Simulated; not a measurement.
{"formula": "Tl2Hg3Se4", "space_group": "C2/c", "property": "relaxed structure and ground state", "method": {"name": "PBEsol", "program": "dft", "in_general": "The crystal is relaxed with density functional theory in a plane-wave PAW code, using PBEsol, a GGA functional, with spin. DFT starts from a learned potential's guess (PET-MAD or PET-OMat) where that lies near the starting structure, and from the starting structure too where the guess goes far. A few collinear magnetic orders are tried wherever a moment survives, and the relaxation keeps the starting symmetry unless such an order lowers it. All this is at 0 K, for perfectly ordered crystals, without zero-point energy, spin–orbit coupling, a Hubbard U or long-range dispersion forces.", "caveats": ["Spin–orbit coupling, which is left out, may narrow or close this gap. In our tests on 202 insulators with thallium, pooled over methods from PBE and r²SCAN to hybrids and G₀W₀, it took 0.15 eV off the gap in the median, and up to 1.0."]}, "values": {"volume_Å3_per_atom": 27.12, "density_g_per_cm3": 9.02, "formation_energy_eV_per_atom": -0.245, "band_gap_eV": 0.88, "least_direct_gap_eV": 0.95, "magnetic_order": "none"}, "structure": {"cell": {"a": 11.937, "b": 6.95, "c": 13.183, "beta": 116.78}, "sites": [["Tl", "8f", 0.1666, 0.0859, 0.0476], ["Hg", "4e", 0, 0.1362, 0.25], ["Hg", "8f", 0.0583, 0.3782, 0.6504], ["Se", "8f", 0.1004, 0.3602, 0.4346], ["Se", "8f", 0.1853, 0.0998, 0.7642]], "relaxed_in": "PBEsol", "starting_structure": "a measured one from the Crystallography Open Database", "before_relaxation": {"space_group": "C2/c", "cell": {"a": 11.977, "b": 6.926, "c": 13.203, "beta": 116.36}, "sites": [["Tl", "8f", 0.1648, 0.0865, 0.0456], ["Hg", "4e", 0, 0.1338, 0.25], ["Hg", "8f", 0.0625, 0.3835, 0.6529], ["Se", "8f", 0.0972, 0.3621, 0.4309], ["Se", "8f", 0.1828, 0.1018, 0.7631]]}}, "measured": ["Measured at an unlisted temperature: a = 11.977 Å, b = 6.926 Å, c = 13.203 Å and β = 116.36° (Johnsen et al., Chemistry of Materials, 2011; COD 4000818). The relaxed volume is 0.5% smaller. In the measured cell, the relaxed fractional coordinates put every atom within 0.06 Å of its measured place."], "notes_on_the_results": {"notes": ["Relaxed Tl₂Hg₃Se₄: space group C2/c, 18 atoms in the primitive cell, 27.12 Å³ per atom, 9.02 g/cm³", "Neighbours: Tl has 4 Se at 3.05 to 3.38 Å, 1 Hg at 3.44 Å and 2 Tl at 3.61 and 3.78 Å [TlSe₄, all to one side, with angles of 66 to 156°; 2 more Se at 3.81 to 3.84 Å]. Hg1 has 4 Se (2 at 2.67 and 2 at 2.69 Å) [HgSe₄ tetrahedron, angles 105 to 116°]. Hg2 has 4 Se (2 at 2.50, 1 at 3.11 and 1 at 3.15 Å, the nearest two 165° apart) and 1 Tl at 3.44 Å [HgSe₄, with angles of 79 to 165°]. Se1 has 3 Hg (1 at 2.50, 1 at 2.67 and 1 at 3.11 Å, the nearest two 94° apart) and 2 Tl at 3.11 and 3.38 Å. Se2 has 3 Hg (1 at 2.50, 1 at 2.69 and 1 at 3.15 Å, the nearest two 100° apart) and 2 Tl at 3.05 and 3.18 Å. The shortest Hg–Hg distance is 3.48 Å.", "Formation energy: −0.245 eV per atom, from hcp Tl (space group P6_3/mmc), solid Hg (space group R-3m) and trigonal Se (space group P3_121).", "Magnetism: no moments survive from a start with parallel spins.", "Band gap (PBEsol): 0.88 eV, indirect, from a point near k = (0.8, 0.33, −0.3) to Γ. The least direct gap is 0.95 eV, at Γ. Spin–orbit coupling, which is left out, may narrow or close this gap. In our tests on 202 insulators with thallium, pooled over methods from PBE and r²SCAN to hybrids and G₀W₀, it took 0.15 eV off the gap in the median, and up to 1.0. Here k is in the reciprocal axes of the conventional cell."]}, "run_times": {"this_calculation": ["PBEsol single point (18 atoms, 25 k-points, spin-polarised): 25 s on 4 vCPUs (AMD EPYC).", "PBEsol single point (18 atoms, 120 k-points): 37 s on 16 vCPUs (AMD EPYC).", "PBEsol relaxation, 3 runs (18 atoms): from 16 s (96 k-points, 2 steps) to 23 s (50 k-points, 6 steps) on 16 vCPUs, summing to 56 s.", "PBEsol single point with band energies, 2 runs (18 atoms, 63 k-points): 9 s (bands at 41 k-points) and 13 s (bands at 79 k-points) on 16 vCPUs (AMD EPYC).", "PBEsol single point with band energies (18 atoms, 63 k-points, bands at 15 k-points): 29 s on 4 vCPUs (AMD EPYC).", "Together these used 34 vCPU-minutes."]}}